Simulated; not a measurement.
{"formula": "Fe2(SeO3)3", "space_group": "P6_3/m", "property": "relaxed structure and ground state", "method": {"name": "PBEsol", "program": "VASP 6.6.1", "in_general": "The crystal is relaxed with density functional theory in VASP, a plane-wave PAW code, using PBEsol, a GGA functional, with spin. DFT starts from a learned potential's guess (PET-MAD or PET-OMat) where that lies near the starting structure, and from the starting structure too where the guess goes far. A few collinear magnetic orders are tried wherever a moment survives, and the relaxation keeps the starting symmetry unless such an order lowers it. All this is at 0 K, for perfectly ordered crystals, without zero-point energy, spin–orbit coupling, a Hubbard U or long-range dispersion forces. VASP gives the energies, forces and stresses, and our own optimiser moves the atoms and the cell, with the stress corrected for the finite cutoff."}, "caution": "Some of these results are doubtful; see the notes after them.", "structure": {"cell": {"a": 7.918, "c": 7.336}, "sites": [["Fe", "4f", "1/3", "2/3", 0.0461], ["Se", "6h", 0.3049, 0.0323, 0.25], ["O", "6h", 0.1193, 0.5247, 0.25], ["O", "12i", 0.1832, 0.7645, 0.5689]], "relaxed_in": "PBEsol", "starting_structure": "a measured one from the Crystallography Open Database", "before_relaxation": {"space_group": "P6_3/m", "cell": {"a": 7.872, "c": 7.326}, "sites": [["Fe", "4f", "1/3", "2/3", 0.0461], ["Se", "6h", 0.3037, 0.0338, 0.25], ["O", "6h", 0.1197, 0.5204, 0.25], ["O", "12i", 0.1794, 0.7627, 0.5707]]}}, "values": {"volume_Å3_per_atom": 14.23, "density_g_per_cm3": 4.11, "formation_energy_eV_per_atom": -0.945, "band_gap_eV": 0.99, "least_direct_gap_eV": 1.04, "magnetic_order": "antiferromagnetic", "net_spin_moment_μB_per_formula_unit": 0.0, "largest_atomic_spin_moment_μB": 3.6}, "measured": ["Measured at an unlisted temperature: a = 7.872 Å and c = 7.326 Å (Kovrugin et al., The Journal of Physical Chemistry C, 2016; COD 1542288). The relaxed volume is 1.3% larger. In the measured cell, the relaxed fractional coordinates put every atom within 0.04 Å of its measured place."], "notes_on_the_results": {"notes": ["Relaxed Fe₂(SeO₃)₃: space group P6_3/m, 28 atoms in the primitive cell, 14.23 Å³ per atom, 4.11 g/cm³", "Neighbours: Fe has 6 O (3 at 1.91 and 3 at 2.11 Å) [FeO₆ octahedron, uneven bonds, angles 75 to 102°]. Se has 3 O (2 at 1.71 and 1 at 1.74 Å) [SeO₃ trigonal pyramid]. O1 has 1 Se at 1.74 Å and 2 Fe at 2.11 Å. O2 has 1 Se at 1.71 Å and 1 Fe at 1.91 Å (Se–O–Fe 143°). The shortest Fe–Fe distance is 2.99 Å.", "Formation energy: −0.945 eV per atom, from hcp Fe (space group P6_3/mmc, antiferromagnetic in PBEsol, unlike the real metal; PBEsol puts this form 36 meV per atom lower than bcc Fe), trigonal Se (space group P3_121) and O₂ molecules.", "Magnetism: undecided, since the states that were compared may fill their orbitals differently. The results here are for the one that ends lowest, which is antiferromagnetic, with no net moment. Spins are opposed in all of the Fe–Fe pairs at 2.99 Å. The spins form alternating (111) layers, 1.7 Å apart. The moments within atomic spheres, whose radii are about 0.4 of each atom's shortest bond and so grow with it, are Fe ±3.60, O2 ±0.10 μB.", "This is the lowest state found from 23 collinear starts. On one structure close to the final one, rougher runs with fewer k-points give the states these energies in meV per Fe, by the share of Fe–Fe pairs that are opposed: this order (all at 2.99 Å and none at 4.62 Å), −92; all at 2.99 Å and 1/3 at 4.62 Å, −85; all at 2.99 Å and all at 4.62 Å, −72; none at 2.99 Å and all at 4.62 Å, −55; parallel, 0. With each relaxed and with the full k-points, this state lies 90 meV per Fe below parallel spins.", "The starting symmetry leaves electrons in a partly filled degenerate level, which this order's lower symmetry splits. Parallel spins weren't found with it split alike, so the difference between the two isn't a coupling of spins alone, and isn't counted as one.", "Band gap (PBEsol): 0.99 eV, indirect, from a point near k = (0.33, 0.33, 0.13) to Γ. The least direct gap is 1.04 eV, at a point near k = (0.33, 0.34, 0.21). Here k is in the reciprocal axes of the conventional cell."]}, "run_times": {"this_calculation": ["The learned potential PET-OMat, first guess at the structure, which DFT may not use (28 atoms): 10 s on 4 vCPUs (AMD EPYC).", "VASP, PBEsol single point, 29 runs: from 1.8 min (28 atoms, 4×4×4 k-mesh, spin-polarised, light settings) to 34 min (56 atoms, 32 k-points, spin-polarised, light settings) on 32 vCPUs, summing to 4.2 h.", "The learned potential PET-OMat, finite-difference Hessian to precondition DFT's relaxation, 9 runs (28 atoms): 9 to 18 s each on 4 vCPUs, summing to 2.0 min.", "VASP, PBEsol relaxation, 9 runs (28 atoms, spin-polarised): from 5.7 min (36 k-points, 3 steps) to 38 min (36 k-points, 10 steps) on 32 vCPUs, summing to 3.1 h.", "VASP, PBEsol single point with band energies (28 atoms, 4×4×4 k-mesh, bands at 223 k-points, spin-polarised): 45 min on 32 vCPUs (Intel Xeon).", "Together these used 260 vCPU-hours."]}}